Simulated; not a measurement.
{"formula": "LaZr2", "space_group": "Cmcm", "property": "Bader charges", "method": {"name": "r²SCAN, with Bader's analysis of the density", "program": "our DFT code", "known_error": "In our tests on over 100 crystals, our DFT code's and VASP's mean charges of an element differed by 0.01 e in the median, and by about 0.3 e at most, in perchlorates, where our DFT code's match a calculation with all the electrons."}, "notes": ["Sites are numbered by element in the order of the structure's list, and are given only where an element's atoms differ by 0.05 e or more.", "A Bader charge is not an oxidation state: in a salt it's usually smaller, and in an alloy it also counts how the atoms share the space.", "Our own script averages the atoms' charges, and gives any maximum of the density on a bond between two like atoms of a non-metal or metalloid to those atoms.", "Electrons between the atoms, as in an electride, count as an atom's unless the density has a maximum there."], "structure": {"cell": {"a": 3.337, "b": 18.692, "c": 5.333}, "sites": [["La", "4c", 0, 0.0613, 0.25], ["Zr", "4c", 0, 0.3663, 0.25], ["Zr", "4c", 0, 0.7261, 0.25]], "relaxed_in": "r²SCAN", "starting_structure": "a calculated one from the Alexandria database"}, "values": {"mean_charges_e": {"La": 0.4, "Zr": -0.2}, "charges_of_unlike_sites_e": {"Zr1": -0.65, "Zr2": 0.25}, "mean_basin_volumes_Å3": {"La": 29.6, "Zr": 26.8}}, "ground_state": {"method": "r²SCAN", "program": "our DFT code", "energy_above_hull_meV_per_atom": 113, "magnetic_order": "none"}, "run_times": {"this_property": ["Our DFT code, r²SCAN single point with Bader charges (6 atoms, 560 k-points): 44 s on 4 vCPUs (Intel Xeon)."]}}